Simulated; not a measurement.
{"material": "amorphous Si₅₅B₄₅ oxynitride with 37% N", "nominal_atomic_percent": {"B": 18.02, "N": 22.19, "O": 37.78, "Si": 22.02}, "how_its_cells_were_made": "The learned potential PET-MAD-S 1.6 cooled 6 melts of about 100 atoms (starting temperature 4000 to 4400 K) at 110 to 120 K/ps, with its pressure corrected to DFT's, to 45% of their starting temperature, and then to 300 K in a few ps. VASP, in r²SCAN+rVV10 without spin, then relaxed each glass's atoms and volume at 0 K. Springs kept the hot anions from pairing. So fast a quench leaves more disorder than a real glass has, and the composition may really crystallise or unmix.", "caution": "Some of these results are doubtful; see the notes after them.", "cell": "Number 1 of 6. One cell's values scatter about the glass's.", "atoms_in_the_cell": {"B": 18, "N": 22, "O": 38, "Si": 22}, "structure": {"method": "A learned potential's quench, last relaxed in r²SCAN+rVV10 by our DFT code.", "cubic_cell_side_angstrom": 10.553, "positions_angstrom": {"B": [[0.76, 1.13, 3.94], [9.44, 8.31, 2.28], [3.24, 6.4, 0.18], [2.12, 0.27, 5.05], [1.67, 2.96, 5.6], [2.63, 8.45, 1.05], [9.08, 2.05, 3.02], [5.19, 8.73, 0.08], [1.78, 0.56, 10.05], [5.42, 5.06, 0.29], [1.16, 9.47, 2.84], [5.38, 7.12, 6.19], [3.65, 4.78, 9.25], [8.1, 9.46, 4.16], [1.64, 7.97, 6.79], [7.22, 9.28, 1.82], [9.43, 7.4, 4.73], [6.18, 4.44, 2.45]], "N": [[5.97, 9.2, 1.18], [2.64, 8.49, 7.77], [4.48, 6.04, 0.89], [2.63, 2.9, 2.45], [3.0, 3.5, 9.11], [10.52, 1.82, 2.93], [5.04, 4.5, 9.59], [1.19, 10.29, 4.02], [10.45, 6.4, 4.36], [7.11, 9.97, 3.17], [4.43, 0.47, 2.61], [1.61, 1.67, 4.98], [8.95, 8.37, 3.79], [6.47, 4.38, 1.05], [1.68, 4.25, 4.88], [2.16, 7.15, 0.84], [8.54, 2.14, 4.41], [6.01, 1.36, 4.93], [10.52, 3.59, 8.62], [6.34, 6.41, 6.67], [3.81, 8.98, 0.48], [9.87, 6.86, 1.76]], "O": [[0.24, 7.69, 9.67], [7.71, 8.28, 7.96], [1.87, 2.96, 6.91], [5.87, 5.61, 3.1], [7.48, 2.36, 9.84], [1.36, 9.83, 9.88], [4.58, 2.16, 0.48], [9.33, 4.01, 6.12], [5.34, 1.93, 8.47], [6.0, 3.22, 3.05], [1.94, 7.16, 5.75], [8.67, 5.69, 8.02], [1.57, 1.35, 8.97], [2.4, 9.19, 2.24], [8.89, 4.28, 0.22], [0.44, 4.48, 2.45], [0.54, 2.81, 0.5], [4.5, 7.97, 3.0], [4.15, 3.47, 4.77], [0.42, 8.45, 7.26], [8.31, 2.35, 1.89], [0.1, 9.13, 2.11], [0.66, 5.34, 10.48], [7.02, 10.5, 9.05], [0.58, 5.56, 6.98], [8.63, 4.73, 3.53], [3.05, 5.98, 9.44], [8.11, 10.14, 5.38], [7.64, 1.61, 7.11], [8.39, 8.8, 1.41], [5.61, 8.23, 9.45], [4.42, 7.9, 5.79], [5.27, 9.67, 7.35], [6.82, 3.91, 5.41], [8.82, 7.22, 5.92], [3.14, 10.25, 5.77], [2.35, 0.91, 0.7], [3.31, 5.57, 3.29]], "Si": [[10.37, 4.02, 10.24], [9.95, 5.62, 2.94], [3.84, 9.14, 6.77], [0.48, 6.83, 0.49], [7.87, 6.87, 7.16], [8.37, 3.8, 4.85], [1.06, 5.8, 5.44], [6.91, 1.48, 8.59], [1.15, 8.68, 8.75], [3.5, 1.65, 1.59], [7.67, 1.15, 5.54], [1.56, 2.88, 8.45], [5.86, 0.51, 3.5], [4.44, 9.34, 2.04], [9.86, 4.72, 7.48], [6.44, 9.14, 8.41], [5.68, 3.05, 4.65], [4.52, 6.4, 2.59], [7.73, 3.26, 0.62], [0.91, 2.98, 2.07], [2.97, 4.06, 3.77], [4.55, 2.85, 9.54]]}}, "density": {"method": "The volume that VASP's r²SCAN+rVV10 gave after the learned potential's quench.", "known_error": "It was 4% from the measured density (root mean square) in 45 oxide glasses and dense films.", "g_per_cm3": 2.44}, "thermal_conductivity": {"method": "Calculated by the harmonic theory of Allen and Feldman, in r²SCAN+rVV10 without spin, by our plane-wave PAW DFT code. That relaxed the cell's atoms again at its volume, to 0.003 eV/Å, and found its force constants by perturbation theory, at 500 eV and Γ. They were interpolated to 4×4×4 wavevectors, with the long-ranged forces of the Born charges. A mode's diffusivity sums its couplings to the others by the heat flux, and we gave that sum's delta function a Gaussian's standard deviation of 1.9 meV, which is four spacings of the lower half of the modes. The modes have Bose–Einstein statistics, and the structure is frozen at every temperature. Anharmonicity, the long free paths of sound waves, any electrons' heat and a film's interfaces are left out.", "known_error": "It usually reads low, and it failed its check on films. For about 55 bulk oxide glasses at room temperature, it gave a median 0.8 of the measured value, and 0.65 to 1.1 for eight in ten. About a quarter of those were measured as diffusivities, which we multiplied by our own heat capacities. For 19 oxide and nitride films the median was 0.8 too, but that range was 0.5 to 1.6, and it predicted the changes between one laboratory's films no better than assuming none. In–Zn and In–Ga–Zn oxides read 0.45 to 0.75, and no oxide of Hf or Zr could be checked. Other temperatures are nearly unchecked, and the cold values can be much lower still, as Si₃N₄'s was at 100 K.", "at_300_k_w_per_m_k": 0.943, "along_x_y_and_z_at_300_k_w_per_m_k": [0.938, 0.987, 0.903], "by_temperature_w_per_m_k": {"100 K": 0.389, "150 K": 0.582, "200 K": 0.732, "250 K": 0.85, "300 K": 0.943, "400 K": 1.08, "500 K": 1.17, "600 K": 1.23}}, "dielectric_response": {"method": "Perturbation theory in r²SCAN+rVV10 by our DFT code, on a shifted 2×2×2 mesh, with the ions' part from the harmonic modes at Γ. One soft mode can dominate that part in a cell.", "known_error": "These weren't themselves checked against measurements. In 356 oxide cells both constants were a median 2% above those of a method in VASP, whose static constant erred by about 25% against measured oxides. That one was 1.6 to 1.8 times too high for five of nine films with much La or Zr, and only 0.4 to 0.6 of the four highest measured constants, those of Nb₂O₅, SrTa₂O₆, LaLuO₃ and a bismuth borate.", "electronic_dielectric_constant": 2.81, "static_dielectric_constant": 5.19, "mean_born_charges_e": {"B": 2.09, "N": -1.99, "O": -1.75, "Si": 3.29}}, "notes_on_the_results": {"caution": ["In this cell, as last relaxed in r²SCAN+rVV10 by our DFT code, boron has only two neighbours within 2 Å at 1 of 18 sites. The learned potential's fast quench often leaves such atoms, which a real glass needn't have. In r²SCAN+rVV10, cells with them typically have a harmonic mode at 1,800 to 2,100 cm⁻¹, which cells without them lack."]}, "run_times": ["r²SCAN+rVV10 relaxation, perturbation theory with a field and Allen–Feldman sums in our DFT code (100 atoms): 322 s on 16 vCPUs (AMD EPYC)."]}